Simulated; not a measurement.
{"formula": "Tl3YbCl6", "space_group": "P2_1/c", "property": "orbital make-up of the electronic states", "method": {"name": "r²SCAN+rVV10, with Löwdin's projections of the states", "program": "our DFT code", "known_error": "In our tests on 61 crystals, our DFT code and VASP agreed within 0.05 eV on a centre and 1 point on a share nine times in ten, but another choice of orbitals often changes a share by 10 to 60% of itself, and typically moves a centre by 0.1 eV, or by 0.3 for an early metal's d and 0.7 for a metal's p."}, "notes": ["Our DFT code projects the states on free atoms' orbitals, made orthogonal by Löwdin's method, and our own script averages over energy, so counts and shares are approximate.", "A shell's centre is the mean energy of the middle 80% of its filled states, over all its element's atoms, and its marks are the means around their 10% and 90% points. Its count includes its share of the bonds, so a formally empty shell has one too.", "Energies are from the valence-band top, and states are counted down to −12 eV, or −17 for Tl 6s, Tl 6p, Yb 5d and Cl 3p. A shell may have gaps between its marks, so its centre is a mean and needn't be a level. Weight in a distant band can pull a mark far out, and the centre too.", "The shares of the highest filled and the lowest empty state are means over any states that are degenerate with them. Those within 0.3 eV can differ, since a flatter band nearby can outweigh that state.", "The rest of the states lies in shells that aren't named, such as most elements' outer s, or in no orbital, as between the atoms. Most metals' empty p shells aren't projected on, so their neighbours' counts and shares take in part of that weight.", "The d shell of Yb is wide enough to take in part of the neighbours' states, so its weight in the filled states can be too high.", "These states are calculated without spin–orbit coupling, which would split Tl 6p and Yb 4f.", "The remaining notes are on the crystal's structure and ground state.", "r²SCAN binds trivalent Yb too weakly, by about 0.6 eV for each Yb atom beyond its usual error, and divalent YbCl₂ by 0.4, in our tests against measurement. It also puts Yb's filled 4f levels too high, which narrows the gap of a compound of divalent Yb or closes it.", "Beside the open 4f shell of trivalent Ce, Eu or Yb, the gap in r²SCAN+rVV10 usually opens at the 4f levels, and was 4 to 8 times too narrow in our tests on five oxides.", "r²SCAN+rVV10 can choose the wrong magnetic order, or give one to a crystal that really has none."], "caution": "The crystal's structure or ground state is in some doubt; see the notes after the results.", "values": {"filled_shells": {"Tl 6s": {"electrons_per_atom": 1.9, "centre_eV": -2.83, "lower_mark_eV": -4.5, "upper_mark_eV": -0.3}, "Tl 6p": {"electrons_per_atom": 0.7, "centre_eV": null, "lower_mark_eV": null, "upper_mark_eV": -1.3}, "Yb 5d": {"electrons_per_atom": 1.9, "centre_eV": null, "lower_mark_eV": null, "upper_mark_eV": -1.5}, "Yb 4f": {"electrons_per_atom": 13.1, "centre_eV": -1.74, "lower_mark_eV": -2.6, "upper_mark_eV": -0.8}, "Cl 3p": {"electrons_per_atom": 5.4, "centre_eV": -1.83, "lower_mark_eV": -3.3, "upper_mark_eV": -0.7}}, "shares_within_0.3_eV_of_the_valence_band_top_percent": {"Cl 3p": 60, "Tl 6s": 31, "Yb 4f": 6, "Yb 5d": 1, "Tl 6p": 1, "the rest": 1}, "shares_within_0.3_eV_of_the_conduction_band_bottom_percent": {"Yb 4f": 82, "Cl 3p": 15, "Tl 6s": 3, "the rest": 1}, "shares_of_the_highest_filled_state_percent": {"Cl 3p": 56, "Tl 6s": 25, "Yb 4f": 17, "Tl 6p": 1, "the rest": 1}, "shares_of_the_lowest_empty_state_percent": {"Yb 4f": 90, "Cl 3p": 10}}, "structure": {"cell": {"a": 7.039, "b": 8.195, "c": 12.056, "beta": 120.62}, "sites": [["Tl", "2a", 0, 0, 0], ["Tl", "4e", 0.2001, 0.0904, 0.7461], ["Yb", "2d", 0.5, 0, 0.5], ["Cl", "4e", 0.1458, 0.1553, 0.4574], ["Cl", "4e", 0.2877, 0.7241, 0.4299], ["Cl", "4e", 0.4119, 0.0605, 0.2667]], "relaxed_in": "r²SCAN+rVV10", "starting_structure": "a guess, made by putting other elements into another crystal's structure, and relaxing or resizing it with learned potentials"}, "ground_state": {"method": "r²SCAN+rVV10", "program": "our DFT code", "energy_above_hull_meV_per_atom": 0, "magnetic_order": "antiferromagnetic"}, "notes_on_the_results": {"notes": ["Part of Tl 6p lies far down, among the s bands, which pull its lower mark down to −14.1 eV, and can pull its centre too, which comes out at −4.47 eV, so neither is given as a value.", "Part of Yb 5d lies far down, among the s bands, which pull its lower mark down to −14.1 eV, and can pull its centre too, which comes out at −5.33 eV, so neither is given as a value.", "The remaining notes are on the crystal's structure and ground state.", "The ground state's band edges weren't searched for again with spin–orbit coupling, so its gap with that may be too wide."]}, "run_times": {"this_property": ["Our DFT code, r²SCAN+rVV10 single point with density of states (40 atoms, 36 k-points, 175-point k-mesh for the density of states, spin-polarised): 21 min on 16 vCPUs (Intel Xeon)."]}}